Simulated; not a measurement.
{"formula": "Ru2B3", "space_group": "P6_3/mmc", "property": "dilute substitutional solute", "of": {"solute": "Si"}, "method": {"name": "r²SCAN supercell, relaxed in a fixed cell and corrected for its strain", "program": "dft", "known_error": "In pure non-magnetic metals, plain r²SCAN missed 22 measured heats of solution by 0.13 eV on average and up to 0.5, 32 changes of volume by 0.6 Å³ and up to 3.8, with transition metals' the worst, and 18 bindings with a vacancy by 0.07 eV and up to 0.2, and all three heats at saturation were 0.3 to 0.7 eV too high; no compound was checked."}, "notes": ["One atom of Si took the place of one of B or Ru in a supercell of 90 atoms that repeats every 8.7 Å, and the atoms were relaxed in the fixed cell. Each of three unlike sites was calculated.", "No site between the atoms was calculated. Each relaxation kept its starting symmetry, so a lower form with less would have been missed. Zero-point motion and the entropy of vibrations are left out.", "An element's sites are numbered in the order in which the structure lists them."], "caution": "Some of these results are doubtful; see the notes after them.", "structure": {"cell": {"a": 2.91, "c": 12.758}, "sites": [["Ru", "4f", "1/3", "2/3", 0.6399], ["B", "2c", "1/3", "2/3", 0.25], ["B", "4f", "1/3", "2/3", 0.0309]], "relaxed_in": "r²SCAN", "starting_structure": "a measured one from the Crystallography Open Database"}, "values": {"replaces": "B", "site": ["B", "2c", "1/3", "2/3", 0.25], "heat_of_solution_from_its_element_eV": 0.62, "chemical_potential_of_the_replaced_atom_for_that_heat_from_its_element_eV": -0.36, "heat_of_solution_at_saturation_eV": 1.48, "change_of_volume_Å3_per_solute_atom": 8.0}, "ground_state": {"method": "r²SCAN", "program": "dft", "energy_above_hull_meV_per_atom": 0, "magnetic_order": "none"}, "notes_on_the_results": {"notes": ["Its heat of solution on B1 is 0.62 eV, counted from Si (space group Fd-3m). That is for the growth of the host that favours the solute most, with a chemical potential, counted from the element at 0 K, of −0.36 eV for B, in equilibrium with solid RuB (structure by analogy). It would be 1.34 eV on B2 and 3.21 eV on Ru, in the growth that favours each. So those differences aren't site preferences. In a growth in which the host is poorest in B, the Si prefers the site of B1 to that of Ru by 3.00 eV. In a growth in which the host is poorest in Ru, the Si prefers the site of B1 to that of Ru by 2.31 eV. At saturation the heat on B1 is 1.48 eV, with chemical potentials, counted from the elements at 0 K, of −0.59 eV for Si and −0.09 eV for B, in equilibrium with solid Ru₂SiB₂ from Alexandria. That heat depends on how stable solid Ru₂SiB₂ really is, for which only a predicted structure was used. The higher that is, the less dissolves.", "Relaxing moves the nearest atoms: 6 Ru by 0.09 Å outwards on average. By the cell's stress and the host's bulk modulus, each atom of Si would swell the crystal by 8.0 Å³, or 86% of a mean atom's volume. For the fixed cell's strain, 0.05 eV has been taken off its energy there. For so large a misfit, larger cells changed the heats by up to 0.2 eV in our tests. No moment was put on the solute."]}, "run_times": {"this_property": ["Choice of a supercell: 2 s on 16 vCPUs (AMD EPYC).", "r²SCAN single point, 3 runs (10 atoms, 2,205 k-points): 12 to 17 s each on 4 vCPUs (AMD EPYC), summing to 42 s.", "r²SCAN single point, 6 runs (90 atoms): from 83 s (3×3×3 k-mesh, spin-polarised) to 2.8 min (245 k-points) on 16 vCPUs (AMD EPYC), summing to 12 min.", "r²SCAN relaxation in a fixed cell, 6 runs (90 atoms, 3×3×3 k-mesh): from 46 s (5 steps) to 71 s (7 steps) on 16 vCPUs (AMD EPYC), summing to 5.8 min.", "Together these used 4.9 vCPU-hours.", "Its runs, timed or not, include those on the perfect crystal, but not any shared ones behind its elements' energies and its competing phases."]}}